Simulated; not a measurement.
{"material": "amorphous MgSrO₂ on GaN", "family": "amorphous insulators on GaN and silicon carbide", "design": {"channel": "GaN", "host": "Sr", "guest": "Mg", "share": 0.5, "nitrogen": 0}, "what": "one cell of amorphous MgSrO₂", "formula": "Mg29Sr29O58", "method": "Quenched from the melt with the learned potential PET-MAD, which also gave the vibrations, and relaxed with its cell in r²SCAN (our DFT code). The gap with vibrations is from one snapshot, so its difference from the gap at rest is noisy. A gap is at Γ. It passes over one filled level for every 20 anions, and up to as many empty ones that are spread over fewer than ten atoms. The optical permittivity is from r²SCAN in VASP.", "check_against_measurements": {"summary": "Barriers for holes were compared with 18 photoemission values from three groups, mostly of simple oxides on GaN. A change of insulator within one group's values was 0.63 eV off, against 1.03 eV for predicting no change, but among the metal oxides alone it was hardly better than predicting no change. Barriers for electrons failed the same check (1.6 eV off, no better than no change), and oxynitrides, the interface's own dipole and the other properties are unchecked.", "properties": {"barrier for holes": {"bar": "missed, with an error in a change of 0.63 eV, where 0.5 was allowed and predicting no change gives 1.03", "least_change_taken_as_resolved": "0.65 eV"}}, "failed": {"barrier for electrons": "an error in a change of 1.63 eV, against a bar of 0.50 and 1.60 for predicting no change"}}, "known_limit": "Against 12 measured cases on GaN and SiC, ten of this method's conduction edges were within about 0.8 eV, as often high as low. MgO's was about 3 eV too low, and that of an oxide of Al and Ti 1.5 eV too high. So a change in the barrier for electrons between insulators was no better than predicting none.", "caveats": ["By our own rule, a cell is partly crystallised if its cations' strongest Bragg peak is over half a perfect crystal's. Glassy ones have 0.15 to 0.4 of it, and some lie between.", "The hybrid's gaps of these glasses can miss those of real films by about 2 eV either way. Silica's is 9.9 eV against a measured 8.9 (Afanas'ev and Stesmans, 2000), and MgO's barriers on GaN are 2.3 eV for holes and 0.1 for electrons, against a measured 1.2 and 2.8 (Supardan and colleagues, 2019)."], "quench_ps": 14.4, "partly_crystallised": false, "density_g_cm3": 3.74, "optical_permittivity_zz": 3.108, "gap_ev": {"r2scan": 2.727, "hse06": 3.649, "dielectric_dependent_pbe0": 4.988, "dielectric_dependent_pbe0_with_vibrations": 4.84}, "cations": {"Mg": {"anions_around": 4.034, "median_bond_angstrom": 1.994}, "Sr": {"anions_around": 5.552, "median_bond_angstrom": 2.523}}, "largest_force_left_ev_angstrom": 0.026, "structure_from_learned_potential": {"lattice_angstrom": [[12.282, 0.0, 0.0], [0.0, 12.282, 0.0], [0.0, 0.0, 12.282]], "sites_fractional": [["O", 0.4016, 0.2554, 0.986], ["O", 0.0966, 0.9041, 0.7003], ["O", 0.7117, 0.4104, 0.8348], ["O", 0.1366, 0.0292, 0.1878], ["O", 0.7042, 0.1285, 0.0231], ["O", 0.34, 0.0687, 0.8465], ["Sr", 0.4919, 0.8421, 0.5878], ["Sr", 0.4045, 0.5493, 0.1525], ["Sr", 0.156, 0.6527, 0.2258], ["Sr", 0.1074, 0.1124, 0.3717], ["O", 0.4708, 0.1865, 0.4092], ["O", 0.8611, 0.6952, 0.4102], ["O", 0.5695, 0.6365, 0.2326], ["O", 0.408, 0.9735, 0.1143], ["Mg", 0.259, 0.3715, 0.0201], ["O", 0.6391, 0.8865, 0.6963], ["Mg", 0.7454, 0.6834, 0.5346], ["Mg", 0.9064, 0.5498, 0.3535], ["Sr", 0.0209, 0.3969, 0.8618], ["Sr", 0.9966, 0.0805, 0.7172], ["O", 0.8581, 0.7482, 0.6323], ["Sr", 0.5264, 0.0605, 0.9683], ["Sr", 0.3247, 0.1945, 0.5419], ["Mg", 0.605, 0.2488, 0.4737], ["Sr", 0.1642, 0.3924, 0.256], ["Sr", 0.784, 0.6054, 0.8085], ["Mg", 0.3435, 0.6611, 0.7146], ["O", 0.1629, 0.2702, 0.0928], ["O", 0.5006, 0.4731, 0.9868], ["Mg", 0.4661, 0.6017, 0.8981], ["Mg", 0.4982, 0.3399, 0.0826], ["Mg", 0.6668, 0.0475, 0.6885], ["Sr", 0.8299, 0.3892, 0.6385], ["O", 0.1034, 0.6607, 0.5393], ["Sr", 0.2588, 0.8983, 0.8274], ["Sr", 0.9674, 0.8869, 0.5088], ["Mg", 0.6948, 0.4504, 0.4358], ["O", 0.7805, 0.4677, 0.2992], ["O", 0.7509, 0.5803, 0.0538], ["O", 0.9501, 0.2687, 0.7396], ["Sr", 0.9173, 0.4803, 0.0922], ["O", 0.5007, 0.9107, 0.381], ["Mg", 0.3021, 0.2202, 0.8637], ["O", 0.839, 0.9319, 0.3614], ["O", 0.7184, 0.5341, 0.577], ["Mg", 0.2372, 0.5696, 0.492], ["Sr", 0.0611, 0.3294, 0.516], ["O", 0.1393, 0.9186, 0.4193], ["O", 0.7561, 0.3031, 0.4635], ["Sr", 0.431, 0.6885, 0.3685], ["Mg", 0.4142, 0.327, 0.3535], ["Mg", 0.9482, 0.6158, 0.5573], ["Mg", 0.1201, 0.5649, 0.6702], ["O", 0.8862, 0.3029, 0.0163], ["O", 0.9212, 0.973, 0.0282], ["O", 0.5961, 0.7057, 0.491], ["Sr", 0.3048, 0.1537, 0.1461], ["Sr", 0.5243, 0.5426, 0.5903], ["O", 0.9905, 0.0994, 0.5279], ["O", 0.0328, 0.8125, 0.1999], ["Mg", 0.4387, 0.1075, 0.7289], ["Mg", 0.5134, 0.0468, 0.4655], ["O", 0.9965, 0.5963, 0.9493], ["O", 0.8393, 0.8014, 0.8642], ["O", 0.5374, 0.4006, 0.4499], ["Sr", 0.669, 0.8033, 0.3391], ["Mg", 0.6641, 0.4703, 0.9781], ["Mg", 0.1583, 0.8914, 0.2696], ["Sr", 0.2137, 0.8243, 0.5648], ["O", 0.245, 0.2686, 0.3903], ["O", 0.3933, 0.6998, 0.012], ["O", 0.4129, 0.0275, 0.5925], ["O", 0.4098, 0.5221, 0.7617], ["Sr", 0.9969, 0.1811, 0.1256], ["O", 0.2184, 0.3622, 0.8638], ["Mg", 0.8521, 0.3216, 0.3287], ["O", 0.196, 0.6682, 0.7634], ["Sr", 0.5219, 0.3422, 0.8248], ["O", 0.4182, 0.7915, 0.764], ["O", 0.3544, 0.6705, 0.5539], ["Sr", 0.818, 0.1117, 0.4353], ["Sr", 0.6202, 0.7372, 0.0569], ["O", 0.0059, 0.2765, 0.3263], ["O", 0.2998, 0.8099, 0.2415], ["Sr", 0.1922, 0.6388, 0.9552], ["O", 0.2247, 0.5093, 0.0918], ["Mg", 0.4095, 0.9233, 0.2591], ["O", 0.8123, 0.0198, 0.7653], ["O", 0.6357, 0.9018, 0.9459], ["Mg", 0.7514, 0.2547, 0.1073], ["O", 0.94, 0.471, 0.4864], ["Mg", 0.0669, 0.926, 0.0804], ["Sr", 0.899, 0.7436, 0.0417], ["O", 0.2855, 0.5556, 0.3427], ["O", 0.5838, 0.1477, 0.7826], ["O", 0.2092, 0.4514, 0.6043], ["O", 0.8104, 0.1902, 0.2401], ["Mg", 0.327, 0.8332, 0.0768], ["Mg", 0.2956, 0.4089, 0.7315], ["Mg", 0.5709, 0.8146, 0.8242], ["Mg", 0.896, 0.8026, 0.2846], ["O", 0.6066, 0.6637, 0.8644], ["Mg", 0.6785, 0.522, 0.1923], ["O", 0.3707, 0.2641, 0.7185], ["O", 0.3943, 0.3474, 0.1994], ["Sr", 0.7843, 0.2181, 0.8631], ["O", 0.651, 0.3762, 0.1115], ["O", 0.9685, 0.5442, 0.7093], ["Sr", 0.7786, 0.0056, 0.1642], ["Sr", 0.0098, 0.7456, 0.7802], ["Mg", 0.7925, 0.9507, 0.9197], ["O", 0.1813, 0.8405, 0.0024], ["O", 0.6469, 0.0991, 0.5358], ["Mg", 0.7898, 0.8596, 0.7247], ["O", 0.7736, 0.8046, 0.1766], ["O", 0.0137, 0.537, 0.2445]]}, "structure_after_r2scan": {"lattice_angstrom": [[12.17, -0.225, 0.114], [-0.225, 12.102, -0.15], [0.114, -0.15, 12.59]], "sites_fractional": [["O", 0.3949, 0.2603, 0.9824], ["O", 0.1054, 0.9145, 0.6989], ["O", 0.711, 0.4146, 0.836], ["O", 0.1452, 0.0271, 0.1891], ["O", 0.7228, 0.1163, 0.0084], ["O", 0.3481, 0.0648, 0.8482], ["Sr", 0.5005, 0.8344, 0.5966], ["Sr", 0.3998, 0.5505, 0.1542], ["Sr", 0.1545, 0.6493, 0.226], ["Sr", 0.1016, 0.1139, 0.3618], ["O", 0.4607, 0.1726, 0.4149], ["O", 0.8627, 0.7007, 0.4082], ["O", 0.5668, 0.6342, 0.2362], ["O", 0.4208, 0.9779, 0.1181], ["Mg", 0.2485, 0.3675, 0.0136], ["O", 0.6442, 0.8862, 0.7043], ["Mg", 0.7482, 0.6832, 0.5327], ["Mg", 0.9056, 0.5508, 0.356], ["Sr", 0.0141, 0.4065, 0.8568], ["Sr", 0.0023, 0.0904, 0.7129], ["O", 0.8606, 0.7533, 0.6302], ["Sr", 0.5312, 0.0593, 0.9634], ["Sr", 0.3062, 0.174, 0.5425], ["Mg", 0.5981, 0.2422, 0.4742], ["Sr", 0.1635, 0.3867, 0.2564], ["Sr", 0.778, 0.6074, 0.7943], ["Mg", 0.3428, 0.6579, 0.7172], ["O", 0.1617, 0.2639, 0.0955], ["O", 0.4998, 0.4771, 0.9906], ["Mg", 0.4642, 0.6016, 0.9003], ["Mg", 0.4937, 0.3427, 0.0814], ["Mg", 0.6712, 0.0489, 0.689], ["Sr", 0.8287, 0.3904, 0.6309], ["O", 0.1082, 0.6702, 0.5487], ["Sr", 0.2622, 0.8926, 0.8287], ["Sr", 0.9728, 0.8859, 0.5035], ["Mg", 0.6902, 0.4482, 0.4363], ["O", 0.774, 0.4686, 0.3016], ["O", 0.7508, 0.5831, 0.0616], ["O", 0.9444, 0.2762, 0.7318], ["Sr", 0.9182, 0.4847, 0.0921], ["O", 0.5019, 0.9026, 0.3801], ["Mg", 0.3017, 0.2148, 0.8609], ["O", 0.8499, 0.9373, 0.3583], ["O", 0.7137, 0.5335, 0.5792], ["Mg", 0.2345, 0.5746, 0.4953], ["Sr", 0.06, 0.3316, 0.5105], ["O", 0.1508, 0.9254, 0.4187], ["O", 0.751, 0.3012, 0.4592], ["Sr", 0.4292, 0.6931, 0.3708], ["Mg", 0.4081, 0.316, 0.3584], ["Mg", 0.9526, 0.6204, 0.5611], ["Mg", 0.1202, 0.5708, 0.673], ["O", 0.891, 0.3059, 0.0096], ["O", 0.9279, 0.9733, 0.0368], ["O", 0.5983, 0.7023, 0.4908], ["Sr", 0.3067, 0.1513, 0.138], ["Sr", 0.516, 0.5385, 0.5858], ["O", 0.9957, 0.1046, 0.5275], ["O", 0.0378, 0.8085, 0.2009], ["Mg", 0.4392, 0.1037, 0.7251], ["Mg", 0.5068, 0.0362, 0.4714], ["O", 0.9972, 0.6006, 0.9519], ["O", 0.8432, 0.8101, 0.8614], ["O", 0.5325, 0.3926, 0.4526], ["Sr", 0.6723, 0.7975, 0.3407], ["Mg", 0.6647, 0.4754, 0.9783], ["Mg", 0.165, 0.8915, 0.2708], ["Sr", 0.2268, 0.8431, 0.5643], ["O", 0.2407, 0.2698, 0.3986], ["O", 0.3963, 0.7005, 0.0167], ["O", 0.4024, 0.0113, 0.5955], ["O", 0.4075, 0.5186, 0.7638], ["Sr", 0.991, 0.1753, 0.115], ["O", 0.2107, 0.3526, 0.8608], ["Mg", 0.8447, 0.3207, 0.3218], ["O", 0.1962, 0.6703, 0.7721], ["Sr", 0.519, 0.3474, 0.8231], ["O", 0.4249, 0.7868, 0.7707], ["O", 0.3569, 0.6722, 0.5593], ["Sr", 0.8212, 0.1137, 0.4362], ["Sr", 0.615, 0.7354, 0.0608], ["O", 0.997, 0.2719, 0.3293], ["O", 0.3034, 0.8106, 0.2385], ["Sr", 0.1925, 0.6408, 0.9591], ["O", 0.2202, 0.5064, 0.0904], ["Mg", 0.4153, 0.9286, 0.2603], ["O", 0.8169, 0.0292, 0.7657], ["O", 0.6378, 0.8995, 0.9525], ["Mg", 0.753, 0.2515, 0.0961], ["O", 0.9396, 0.4772, 0.4865], ["Mg", 0.073, 0.9229, 0.0856], ["Sr", 0.8907, 0.7481, 0.0336], ["O", 0.2768, 0.5602, 0.3461], ["O", 0.5852, 0.1503, 0.7799], ["O", 0.2073, 0.4554, 0.6084], ["O", 0.8024, 0.1917, 0.2296], ["Mg", 0.3319, 0.837, 0.0785], ["Mg", 0.2894, 0.4024, 0.7297], ["Mg", 0.5764, 0.8124, 0.8308], ["Mg", 0.8984, 0.8054, 0.2797], ["O", 0.6097, 0.6616, 0.87], ["Mg", 0.6764, 0.5196, 0.1938], ["O", 0.3651, 0.2559, 0.7132], ["O", 0.3977, 0.3428, 0.2063], ["Sr", 0.7839, 0.2251, 0.8551], ["O", 0.6512, 0.3708, 0.1021], ["O", 0.9652, 0.5504, 0.7086], ["Sr", 0.7719, 0.0031, 0.1633], ["Sr", 0.0133, 0.7543, 0.7795], ["Mg", 0.7933, 0.9655, 0.9246], ["O", 0.1879, 0.8434, 0.0034], ["O", 0.6431, 0.0934, 0.5386], ["Mg", 0.7965, 0.8663, 0.728], ["O", 0.7733, 0.8048, 0.1787], ["O", 0.0126, 0.5254, 0.2485]]}, "run_times": ["r²SCAN and HSE06 on the channel's crystal in our DFT code (4 atoms): 11 s on 16 vCPUs (Intel Xeon).", "melt, quench and vibrations of the glass with PET-MAD, 6 runs (116 atoms): 2,060 to 2,735 s each on 4 vCPUs (AMD EPYC).", "r²SCAN relaxation of the glass in our DFT code, 6 runs (116 atoms): 131 to 851 s each on 16 vCPUs (AMD EPYC).", "levels of the glass in our DFT code, once with HSE06 and twice with dielectric-dependent PBE0, 6 runs (116 atoms): 345 to 571 s each on 16 vCPUs (AMD EPYC, Intel Xeon).", "melt and quench of the insulator on the channel with PET-MAD, 10 runs (297 atoms): 733 to 1,614 s each on 16 vCPUs (AMD EPYC, Intel Xeon).", "r²SCAN relaxation of the stack in our DFT code, 10 runs (387 atoms): 489 to 1,126 s each on 16 vCPUs (AMD EPYC, Intel Xeon)."]}